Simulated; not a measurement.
{"formula": "CaScHf2N4", "space_group": "Imma", "property": "orbital make-up of the electronic states", "method": {"name": "r²SCAN, with Löwdin's projections of the states", "program": "our DFT code", "known_error": "In our tests on 61 crystals, our DFT code and VASP agreed within 0.05 eV on a centre and 1 point on a share nine times in ten, but another choice of orbitals often changes a share by 10 to 60% of itself, and typically moves a centre by 0.1 eV, or by 0.3 for an early metal's d and 0.7 for a metal's p."}, "notes": ["Our DFT code projects the states on free atoms' orbitals, made orthogonal by Löwdin's method, and our own script averages over energy, so counts and shares are approximate.", "A shell's centre is the mean energy of the middle 80% of its filled states, over all its element's atoms, and its marks are the means around their 10% and 90% points. Its count includes its share of the bonds, so a formally empty shell has one too.", "What a shell has below the lowest energy that is counted, as in the 2s bands of N, O and F, is left out, so its count can be short.", "Energies are from the Fermi level, and states are counted down to −12 eV. A shell may have gaps between its marks, so its centre is a mean and needn't be a level. Weight in a distant band can pull a mark far out, and the centre too.", "Densities of states are of both spins, and are converged to about 5%, except beside narrow peaks and in dips. Those at the Fermi level are averaged over about 0.1 eV, so beside a steep edge they take in its tail.", "The rest of the states lies in shells that aren't named, such as most elements' outer s, or in no orbital, as between the atoms. Most metals' empty p shells aren't projected on, so their neighbours' counts and shares take in part of that weight.", "The empty d shell of Ca is projected on for the shares, and not for the counts.", "The d shells of Ca and Sc are wide enough to take in part of the neighbours' states, so their weight in the filled states and at the Fermi level can be too high.", "These states are calculated without spin–orbit coupling, which would split Hf 5d."], "values": {"filled_shells": {"Sc 3d": {"electrons_per_atom": 1.5, "centre_eV": -3.74, "lower_mark_eV": -5.8, "upper_mark_eV": -0.5}, "Hf 5d": {"electrons_per_atom": 2.1, "centre_eV": -4.67, "lower_mark_eV": -6.3, "upper_mark_eV": -1.8}, "N 2p": {"electrons_per_atom": 4.3, "centre_eV": -4.37, "lower_mark_eV": -6.0, "upper_mark_eV": -2.9}}, "states_at_the_fermi_level_per_eV_per_atom": 0.15, "mean_states_per_eV_per_atom_in_ranges_from_the_fermi_level": {"−1.5 to 0 eV": 0.083, "−0.3 to 0 eV": 0.14, "0 to 0.3 eV": 0.17, "0 to 1.5 eV": 0.25}, "shares_at_the_fermi_level_percent": {"Hf 5d": 41, "Sc 3d": 29, "N 2p": 17, "Ca 3d": 9, "the rest": 3}, "states_at_the_fermi_level_per_eV_per_atom_of_its_element": {"Ca 3d": 0.11, "Sc 3d": 0.34, "Hf 5d": 0.24, "N 2p": 0.051}}, "structure": {"cell": {"a": 6.463, "b": 6.541, "c": 9.195}, "sites": [["Ca", "4c", 0.25, 0.25, 0.25], ["Sc", "4a", 0, 0, 0], ["Hf", "4b", 0, 0, 0.5], ["Hf", "4d", 0.25, 0.25, 0.75], ["N", "8h", 0, 0.0204, 0.7456], ["N", "8i", 0.2445, 0.25, 0.5086]], "relaxed_in": "r²SCAN", "starting_structure": "a calculated one from the Alexandria database"}, "ground_state": {"method": "r²SCAN", "program": "our DFT code", "energy_above_hull_meV_per_atom": 27, "magnetic_order": "none"}, "notes_on_the_results": {"notes": ["Within 1.5 eV of the Fermi level the density of states, per eV and atom and averaged over about 0.1 eV, is highest (0.38) at the upper end of that range. Within 1.5 eV of the Fermi level it is lowest (0.012) at the lower end of that range."]}, "run_times": {"this_property": ["Our DFT code, r²SCAN single point with density of states, 2 runs (16 atoms, 7×7×7 k-mesh, 13×13×13 k-mesh for the density of states): 49 to 54 s each on 16 vCPUs (AMD EPYC).", "Of these, the runs added for the analysis of the shells (methods run: r²SCAN) used 13 vCPU-minutes.", "Of these, the runs added for the analysis of the Fermi level (methods run: r²SCAN) used 14 vCPU-minutes.", "A calculation may also rest on runs that weren't added for it."]}}